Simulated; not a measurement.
{"film": "amorphous GeSe₂", "gas": "CO₂", "method": "Plane-wave PAW DFT in VASP 6.6.1, at Γ, in fixed periodic cells with one neutral molecule or atom of the gas. The learned potential PET-MAD-S 1.6, with D3, proposed the sites and paths, and chose the optimiser's steps. Any structure here was then relaxed on r²SCAN+rVV10's own forces, with a cutoff of 400 eV and VASP's standard PAW datasets for most non-metals. Those settings also gave the vibrations, and leave multiple bonds such as N₂'s about 1% too long. Energies are single points at those structures, with more accurate datasets and a cutoff of 600 eV, in r²SCAN+rVV10, rev-vdW-DF2, PBE0-D3(BJ) and r²SCAN. The last lacks long-range dispersion, and any of them may prefer another site or path than the first's. Spin is assumed to be absent. Energies have no zero-point or thermal term, unless they say so.", "cells": "The film is modelled by 6 periodic cells, with no surface, which were chosen from 10 for a low energy and a wide gap. First a learned NEP potential quenched them from the melt at a median of about 0.5 K/ps under 0.3 GPa, and the learned PET-MAD-S 1.6 annealed those. r²SCAN, in an earlier build of our DFT code, then aged each by keeping whichever of over 100 local disturbances lowered it, and r²SCAN+rVV10 relaxed it to zero stress. This case tried 5 of them, with their atoms relaxed again in VASP.", "check_against_measurements": "This case has no verdict of its own. r²SCAN+rVV10's medians, with zero-point energy, were compared with measurements by marks that were set beforehand. For He, Ne, H₂, O₂, Ar and N₂ in plain, melt-quenched amorphous SiO₂ they're 0.07 eV from silica glass's heats of solution on average, and five bind too strongly. That passes the mark of 0.1 eV, but is 64% of their mean size, so it shows little more than that they're small. SiO₂ of ordinary density that was built by bond switching does the same.", "known_errors": "These are in r²SCAN+rVV10, with percentages of the values' mean size. A case's cells scatter by 0.12 eV (33%) on average, as a standard deviation, so a median of five is itself rough. In cells of 22 films, nearly all of light elements, eight k-points, relaxing at the final settings, or single points in a second code (our DFT code) each moved the value by at most 0.006 eV (under 2%) on average, as did eight copies of the cell with one molecule, in the learned potential. A harder search from another seed found a site more than 0.05 eV lower in 1 of 30 cells, by 0.38 eV (57% of that one).", "film_alone": {"atoms_in_a_cell": {"Ge": 34, "Se": 68}, "density_g_per_cm3": 4.17, "median_gap_at_Γ_eV": {"r²SCAN+rVV10": 1.17, "rev-vdW-DF2": 0.94, "PBE0-D3(BJ)": 2.36, "r²SCAN": 1.17}}, "definitions": "A cell's energy of solution is that of moving one molecule or atom from the vacuum to the lowest site found in that cell, and is negative where it binds. The gas has to stay whole, with no new covalent bond, though it may bind to a metal's ion, and H₂O, NH₃, HF and H₂ to any cation. The potential relaxed it from dozens of starts in each cell, and r²SCAN+rVV10 from the lowest few of those. A real film also has rare sites that cells so small lack, which could hold the first of a gas more tightly. The gas's vibrations are harmonic, with the film held. One whose force constant is negative or under 0.05 eV/Å² is listed as soft, and is raised to that wherever it's used. The film's strain energy is that of its atoms as they stand, with the gas taken away, minus the relaxed film's. Two of the film's atoms count as bonded up to 0.33 Å beyond their covalent radii's sum, but not a metal to a metal, Si or Ge, nor two cations that only share an edge. A bond is listed as broken or made only if their distance also changes by more than 0.5 Å.", "cells_with_a_value": 5, "free_gas_in_r²SCAN+rVV10": {"bonds_Å": [1.168, 1.168], "wavenumbers_per_cm": [650, 650, 1350, 2420]}, "median_energy_of_solution_eV": {"r²SCAN+rVV10": -0.41, "rev-vdW-DF2": -0.38, "PBE0-D3(BJ)": -0.4, "r²SCAN": -0.13}, "methods_with_dispersion_agree": {"on_the_sign": true, "spread_eV": 0.03, "as_a_percent_of_r²SCAN+rVV10's": 7}, "r²SCAN+rVV10's_median_with_the_gas's_zero-point_energy_eV": -0.4, "by_cell": {"cell 1": {"energy_above_the_free_gas_eV": {"r²SCAN+rVV10": -0.44, "rev-vdW-DF2": -0.38, "PBE0-D3(BJ)": -0.42, "r²SCAN": -0.15}, "r²SCAN+rVV10": {"zero-point_energy_above_the_free_gas's_eV": 0.02, "gas's_wavenumbers_per_cm": [50, 60, 90, 100, 130, 600, 630, 1350, 2390], "gas's_bonds_Å": [1.168, 1.172], "nearest_contacts_Å": "O···Se 3.04, C···Se 3.25, O···Ge 3.37, O···Se 3.42, C···Se 3.45, O···Se 3.50", "gas's_Bader_charge": -0.06, "from_its_centre_to_the_untouched_film's_nearest_atom_Å": 1.73, "film's_largest_move_Å": "Se 1.88", "film's_strain_energy_eV": 0.02, "film's_bonds_changed": "none", "gas's_atoms_from_its_centre_Å": "C 0.00 0.00 0.00; O -0.52 -0.22 1.03; O 0.52 0.21 -1.03", "film's_atoms_within_4_Å_of_that_centre": "Se -0.15 -3.14 -0.78; Se -0.77 3.36 0.32; Se -2.42 2.33 -1.06; Se 2.75 2.19 -0.46; Ge 0.94 3.54 -1.34"}}, "cell 2": {"energy_above_the_free_gas_eV": {"r²SCAN+rVV10": -0.41, "rev-vdW-DF2": -0.38, "PBE0-D3(BJ)": -0.4, "r²SCAN": -0.13}, "r²SCAN+rVV10": {"zero-point_energy_above_the_free_gas's_eV": 0.01, "gas's_wavenumbers_per_cm": ["soft", 40, 60, 80, 100, 610, 630, 1350, 2390], "gas's_bonds_Å": [1.167, 1.172], "nearest_contacts_Å": "C···Se 3.28, O···Se 3.44, O···Se 3.61, O···Se 3.63, O···Se 3.73, O···Se 3.74", "gas's_Bader_charge": -0.07, "from_its_centre_to_the_untouched_film's_nearest_atom_Å": 3.14, "film's_largest_move_Å": "Se 0.18", "film's_strain_energy_eV": 0.02, "film's_bonds_changed": "none", "gas's_atoms_from_its_centre_Å": "C 0.00 0.00 0.00; O 0.01 -0.72 -0.93; O -0.01 0.72 0.92", "film's_atoms_within_4_Å_of_that_centre": "Se 1.15 -2.57 1.71; Se -0.18 3.09 -1.57; Se 2.26 1.40 -2.83"}}, "cell 3": {"energy_above_the_free_gas_eV": {"r²SCAN+rVV10": -0.48, "rev-vdW-DF2": -0.44, "PBE0-D3(BJ)": -0.46, "r²SCAN": -0.21}, "r²SCAN+rVV10": {"zero-point_energy_above_the_free_gas's_eV": 0.01, "gas's_wavenumbers_per_cm": [30, 60, 70, 70, 90, 620, 630, 1350, 2400], "gas's_bonds_Å": [1.168, 1.171], "nearest_contacts_Å": "O···Se 3.31, O···Se 3.50, C···Se 3.51, C···Se 3.51, O···Ge 3.70, O···Se 3.70", "gas's_Bader_charge": -0.07, "from_its_centre_to_the_untouched_film's_nearest_atom_Å": 3.47, "film's_largest_move_Å": "Se 0.06", "film's_strain_energy_eV": 0.01, "film's_bonds_changed": "none", "gas's_atoms_from_its_centre_Å": "C 0.00 0.00 0.00; O 0.47 -1.07 0.07; O -0.47 1.07 -0.07", "film's_atoms_within_4_Å_of_that_centre": "Se 1.89 0.58 -2.89; Se -0.55 0.49 3.43; Se 3.47 1.44 0.59; Se -3.79 -0.58 -0.17; Se -2.12 -1.22 -3.11"}}, "cell 4": {"energy_above_the_free_gas_eV": {"r²SCAN+rVV10": -0.27, "rev-vdW-DF2": -0.18, "PBE0-D3(BJ)": -0.28, "r²SCAN": 0.03}, "r²SCAN+rVV10": {"zero-point_energy_above_the_free_gas's_eV": 0.02, "gas's_wavenumbers_per_cm": [40, 60, 60, 120, 160, 590, 610, 1350, 2390], "gas's_bonds_Å": [1.168, 1.17], "nearest_contacts_Å": "O···Se 3.05, O···Se 3.15, C···Se 3.17, O···Se 3.19, O···Se 3.39, O···Se 3.41", "gas's_Bader_charge": -0.08, "from_its_centre_to_the_untouched_film's_nearest_atom_Å": 2.96, "film's_largest_move_Å": "Se 0.24", "film's_strain_energy_eV": 0.06, "film's_bonds_changed": "none", "gas's_atoms_from_its_centre_Å": "C 0.00 0.00 0.01; O 1.07 -0.38 -0.27; O -1.07 0.38 0.26", "film's_atoms_within_4_Å_of_that_centre": "Se 0.62 0.21 3.11; Se -0.76 -2.18 -2.48; Se 1.81 2.89 0.39; Se -2.50 1.27 -2.29; Ge 2.25 1.81 2.48"}}, "cell 5": {"energy_above_the_free_gas_eV": {"r²SCAN+rVV10": -0.37, "rev-vdW-DF2": -0.33, "PBE0-D3(BJ)": -0.35, "r²SCAN": -0.09}, "r²SCAN+rVV10": {"zero-point_energy_above_the_free_gas's_eV": 0.02, "gas's_wavenumbers_per_cm": ["soft", 60, 60, 90, 110, 610, 620, 1350, 2390], "gas's_bonds_Å": [1.169, 1.17], "nearest_contacts_Å": "C···Se 3.34, O···Se 3.44, C···Se 3.49, C···Se 3.50, O···Se 3.54, O···Se 3.76", "gas's_Bader_charge": -0.07, "from_its_centre_to_the_untouched_film's_nearest_atom_Å": 3.15, "film's_largest_move_Å": "Se 0.20", "film's_strain_energy_eV": 0.02, "film's_bonds_changed": "none", "gas's_atoms_from_its_centre_Å": "C 0.00 0.00 0.00; O 0.73 -0.49 0.77; O -0.73 0.49 -0.77", "film's_atoms_within_4_Å_of_that_centre": "Se 1.23 2.99 0.82; Se -2.49 -2.12 1.23; Se 2.76 -0.20 -2.13; Se -2.87 1.82 2.02"}}}, "notes_on_the_results": {"doubts": ["At cell 1's lowest site, the film has settled 0.18 eV below its first form, even with the gas taken out, so that energy counts from the settled film."]}, "run_times": ["r²SCAN+rVV10 relaxation and vibrations of the free gas, in VASP (3 atoms): 608 s on 16 vCPUs (Intel Xeon).", "single points in r²SCAN+rVV10, then rev-vdW-DF2, then r²SCAN, then PBE0-D3(BJ), in VASP, 18 runs (3 to 105 atoms): 222 to 8,638 s each on 16 vCPUs (AMD EPYC, Intel Xeon).", "r²SCAN+rVV10 relaxation of the film alone, in VASP, 13 runs (102 atoms): 765 to 5,057 s each on 16 vCPUs (AMD EPYC, Intel Xeon).", "the search for sites and paths with the learned potential PET-MAD-S 1.6, 5 runs (105 atoms): 1,671 to 4,414 s each on 16 vCPUs (AMD EPYC, Intel Xeon).", "r²SCAN+rVV10 relaxation of the gas at a site, in VASP, 20 runs (105 atoms): 573 to 4,315 s each on 16 vCPUs (AMD EPYC, Intel Xeon).", "r²SCAN+rVV10 search for the saddle at a top, in VASP, 34 runs (105 atoms): 1,183 to 9,358 s each on 16 vCPUs (AMD EPYC, Intel Xeon).", "r²SCAN+rVV10 relaxations from both sides of the highest top, in VASP, 5 runs (105 atoms): 3,473 to 6,263 s each on 16 vCPUs (AMD EPYC, Intel Xeon).", "single points in r²SCAN+rVV10, in VASP, 10 runs (102 atoms): 761 to 1,341 s each on 16 vCPUs (AMD EPYC, Intel Xeon).", "r²SCAN+rVV10 vibrations of the gas in the held film, in VASP, 10 runs (105 atoms): 3,485 to 7,667 s each on 16 vCPUs (AMD EPYC, Intel Xeon)."]}